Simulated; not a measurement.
{"formula": "AcNpO4(OH)2", "space_group": "P-1", "property": "spin–orbit splittings at the band edges", "method": {"name": "r²SCAN with spin–orbit coupling", "program": "dft", "known_error": "In our tests on 11 semiconductors with no atom heavier than tellurium, r²SCAN's split-off energies were typically 5% under the measured ones (in Carrier and Wei, arXiv:cond-mat/0403409), while its gaps are usually too narrow, and its spin splittings have had only one test against measurement (Sakano et al., arXiv:1205.3005)."}, "notes": ["The bands, and so the gap, were made self-consistent with spin–orbit coupling, with no atom moved.", "The crystal has an inversion, which with time reversal keeps every level twofold, so no band's spins are split.", "Coordinates of k are in the reciprocal axes of the conventional cell.", "The remaining notes are on the crystal's structure and ground state.", "Where empty 5f levels set the gap, that in r²SCAN can be far narrower than a hybrid functional's, and we haven't tested it against measurement.", "With spin–orbit coupling a gap in r²SCAN is usually too narrow, so it needn't be nearer the real one than the gap without."], "caution": "Some of these results are doubtful; see the notes after them.", "structure": {"cell": {"a": 4.848, "b": 5.799, "c": 5.841, "alpha": 67.05, "beta": 74.42, "gamma": 67.17}, "sites": [["Ac", "1a", 0, 0, 0], ["Np", "1h", 0.5, 0.5, 0.5], ["O", "2i", 0.1078, 0.7324, 0.7235], ["O", "2i", 0.2405, 0.5285, 0.2934], ["O", "2i", 0.4539, 0.1713, 0.7399], ["H", "2i", 0.0662, 0.3115, 0.2787]], "relaxed_in": "r²SCAN", "starting_structure": "a calculated one from the Alexandria database"}, "values": {"r²SCAN_gap_without_the_coupling_eV": 1.4, "r²SCAN_gap_with_the_coupling_eV": 1.15, "valence_top_at": "Γ", "conduction_bottom_at": "zone-boundary point k = (0, 0.5, 0)", "valence_spin_splitting_meV": 0, "valence_spin_splitting_coefficient_α_eV_Å": 0, "conduction_spin_splitting_meV": 0, "conduction_spin_splitting_coefficient_α_eV_Å": 0}, "ground_state": {"method": "r²SCAN", "program": "dft", "energy_above_hull_meV_per_atom": 23, "magnetic_order": "none"}, "notes_on_the_results": {"notes": ["Without the coupling, the valence edge at Γ has three levels within 655 meV. With it, the second pair of levels there lies 389 meV lower than the first, and the third 943 meV lower. The closest fit to one threefold level has a split-off energy of 592 meV. That doesn't count as a value, since levels so far apart may be unrelated, and fit by chance.", "Without the coupling, the conduction edge at the zone-boundary point k = (0.5, 0.5, 0.5) has three levels within 936 meV. With it, the second pair of levels there lies 866 meV higher than the first, and the third 1.18 eV higher. The closest fit to one threefold level has a split-off energy of 639 meV. That doesn't count as a value, since they may be unrelated f levels of Ac or Np."]}, "run_times": {"this_property": ["r²SCAN+SOC single point with band energies (10 atoms, 60 k-points, with a search for the band edges over many further k-points): 1.8 min on 16 vCPUs (Intel Xeon)."]}}